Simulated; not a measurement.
{"formula": "SrAcCuO4", "space_group": "Cmcm", "property": "relaxed structure and formation energy", "method": {"name": "r²SCAN", "program": "dft", "known_error": "On oxides and halides in our tests, it missed measured formation enthalpies by 0.07 eV per atom and volumes by 1% on average."}, "notes": ["A learned potential took the relaxation's first steps, and DFT finished it. No distortion of lower symmetry was looked for, except any that an order of spins or orbitals brings, so the crystal may be unstable against one.", "The values with spin–orbit coupling rest on a further run, with no atom moved and the spins started along c. All the others leave it out.", "The hull is built from a list of measured and predicted phases of these elements, in the same method. Most of those were relaxed by a learned potential and then loosely by DFT, which in a few left the potential's cell as it was.", "In our tests the cohesive energies of 22 transition metals missed by 0.4 eV per atom on average, and a compound carries its elements' errors in proportion.", "A label such as O1 counts that element's sites, in the structure's order.", "The formation energy is relative to fcc Sr (ferromagnetic in r²SCAN, unlike the real metal; the moments lower that metal by about 8 meV per Sr atom), fcc Cu, fcc Ac and O₂ molecules.", "Our list of phases has no other structure of this formula, so none was compared.", "Actinium has no stable isotope, so this crystal is radioactive.", "r²SCAN can choose the wrong magnetic order, or give one to a crystal that really has none."], "caution": "Some of these results are doubtful; see the notes after them.", "values": {"formation_energy_eV_per_atom": -2.482, "energy_above_hull_meV_per_atom": 0, "cohesive_energy_eV_per_atom": 5.42, "band_gap_eV": 0.65, "gap_is_direct": true, "least_direct_gap_eV": 0.65, "density_g_per_cm3": 7.65, "volume_Å3_per_atom": 13.71, "magnetic_order": "antiferromagnetic", "kind_of_order_is_decided_in_this_method": true, "net_moment_μB_per_formula_unit": 0.0, "formation_energy_with_spin_orbit_eV_per_atom": -2.48, "band_gap_with_spin_orbit_eV": 0.65, "dimensions_of_bonding": 3, "is_polar": false, "nearest_neighbours_Å": {"Cu–O": 1.94, "Ac–O": 2.52, "Sr–O": 2.52}, "neighbours": {"Sr": "9 O (1 at 2.52, 4 at 2.64 and 4 at 2.76 Å)", "Cu": "6 O (4 at 1.94, 1 at 2.06 and 1 at 2.14 Å) [CuO₆ octahedron, uneven bonds]", "Ac": "9 O at 2.52 to 2.77 Å", "O1": "1 Cu at 2.14 Å, 3 Ac (1 at 2.52 and 2 at 2.77 Å) and 2 Sr at 2.76 Å", "O2": "1 Cu at 2.06 Å, 3 Sr (1 at 2.52 and 2 at 2.76 Å) and 2 Ac at 2.76 Å", "O3": "2 Cu at 1.94 Å (180° apart), 2 Ac at 2.61 Å and 2 Sr at 2.64 Å"}, "shortest_distances_of_other_pairs_Å": {"Cu–Ac": 3.24, "Sr–Cu": 3.27, "Sr–Ac": 3.55, "Cu–Cu": 3.88, "Sr–Sr": 3.92, "Ac–Ac": 3.98}, "lowest_mixture_of_other_formulas": [{"formula": "AcCuO3", "space_group": "Pm-3m", "share_of_atoms": 0.714, "formation_energy_eV_per_atom": -2.277, "structure_is_from": "the Materials Project"}, {"formula": "SrO", "space_group": "Fm-3m", "share_of_atoms": 0.286, "formation_energy_eV_per_atom": -2.976, "structure_is_from": "the Materials Project"}], "energy_above_that_mixture_meV_per_atom": -5}, "structure": {"cell": {"a": 5.475, "b": 12.783, "c": 5.487}, "sites": [["Sr", "4c", 0, 0.1096, 0.25], ["Cu", "4c", 0, 0.7512, 0.25], ["Ac", "4c", 0, 0.3871, 0.25], ["O", "4c", 0, 0.584, 0.25], ["O", "4c", 0, 0.9123, 0.25], ["O", "8d", 0.25, 0.25, 0]], "relaxed_in": "r²SCAN", "before_relaxation": {"source": "a calculated one from the Alexandria database", "space_group": "Cmcm", "cell": {"a": 5.511, "b": 12.868, "c": 5.538}, "sites": [["Sr", "4c", 0, 0.109, 0.25], ["Cu", "4c", 0, 0.7514, 0.25], ["Ac", "4c", 0, 0.3867, 0.25], ["O", "4c", 0, 0.5812, 0.25], ["O", "4c", 0, 0.9134, 0.25], ["O", "8d", 0.25, 0.25, 0]]}}, "notes_on_the_results": {"notes": ["Through its 9 O, Sr shares faces with 4 Cu and 5 Ac, edges with 2 Sr and 2 Ac, and corners with 8 Sr and 1 Cu. Through its 6 O, Cu shares faces with 4 Sr and 4 Ac, and corners with 1 Sr, 4 Cu (Cu–O–Cu 180°) and 1 Ac. Through its 9 O, Ac shares faces with 5 Sr and 4 Cu, edges with 2 Sr and 2 Ac, and corners with 1 Cu and 8 Ac.", "The band gap is direct, at the zone-boundary point k = (0, 0, 0.5). Here k is in the reciprocal axes of the conventional cell.", "Without a U, the gap in r²SCAN of a compound with moments on an open d shell can be several times too narrow."]}, "run_times": {"relaxation_and_ground_state": ["The learned potential PET-MAD, first guess at the structure, which DFT may not use (14 atoms): 13 s on 4 vCPUs (AMD EPYC).", "r²SCAN single point, 7 runs (14 atoms): from 23 s (144 k-points, light settings) to 3.0 min (144 k-points, spin-polarised, light settings) on 4 vCPUs (Intel Xeon), summing to 9.7 min.", "r²SCAN single point, 11 runs (spin-polarised): from 17 s (14 atoms, 192 k-points, light settings) to 76 s (14 atoms, 480 k-points) on 16 vCPUs (Intel Xeon), summing to 7.7 min.", "r²SCAN relaxation, 3 runs (14 atoms, spin-polarised): from 73 s (200 k-points, 7 steps) to 3.6 min (120 k-points, 8 steps) on 16 vCPUs (Intel Xeon), summing to 7.0 min.", "r²SCAN single point with band energies, 2 runs (14 atoms, 200 k-points, spin-polarised): 33 s (bands at 19 k-points) and 97 s (bands at 133 k-points) on 16 vCPUs (Intel Xeon).", "r²SCAN single point with band energies (14 atoms, 72 k-points, bands at 10 k-points, spin-polarised): 2.6 min on 4 vCPUs (Intel Xeon).", "r²SCAN+SOC single point with band energies (14 atoms, 72 k-points, bands at 10 k-points): 2.6 min on 16 vCPUs (Intel Xeon).", "Together these used 6.0 vCPU-hours."]}}